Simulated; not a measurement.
{"formula": "WSb2O6", "space_group": "Aea2", "property": "electric field gradients and quadrupole couplings", "method": {"name": "r²SCAN", "program": "dft", "known_error": "In our tests on 74 crystals, 83 quadrupole couplings of various elements lay typically 10% from the measured ones, and within 25% four times in five, though small ones can be far off."}, "notes": ["The gradients are for atoms at rest. Vzz is the tensor's principal value of largest size. A coupling is the size of eQVzz/h, for the isotope's tabulated quadrupole moment Q (Stone, IAEA, INDC(NDS)-0833, 2021). A site's number counts its element's sites in the structure's order.", "Spin–orbit coupling is left out, which can move the gradients at and beside W and Sb. In our tests it moved some heavy elements' by next to nothing, and Bi's in Bi₂Se₃ by over half.", "We haven't compared a gradient at W with measurement, so the known error doesn't cover it.", "The remaining notes are on the crystal's structure and ground state.", "The gap in r²SCAN is typically 20 to 30% too narrow, by our tests."], "caution": "Some of these results are doubtful; see the notes after them.", "values": {"sites": {"W": {"Vzz_1e21_V_per_m2": -25.0, "asymmetry": 0.39}, "Sb": {"Vzz_1e21_V_per_m2": -38.8, "asymmetry": 0.53, "Vzz_axis": "at 39° to its shortest bond (to O)", "isotope": "121Sb", "quadrupole_coupling_size_MHz": 509, "highest_NQR_line_MHz": 146}, "O1": {"Vzz_1e21_V_per_m2": 6.75, "asymmetry": 0.29, "isotope": "17O", "quadrupole_coupling_size_MHz": 4.18, "highest_NQR_line_MHz": 1.23}, "O2": {"Vzz_1e21_V_per_m2": -8.64, "asymmetry": 0.89, "isotope": "17O", "quadrupole_coupling_size_MHz": 5.35, "highest_NQR_line_MHz": 1.44}, "O3": {"Vzz_1e21_V_per_m2": 3.0, "asymmetry": 0.45, "isotope": "17O", "quadrupole_coupling_size_MHz": 1.85, "highest_NQR_line_MHz": 0.536}}}, "structure": {"cell": {"a": 5.105, "b": 18.232, "c": 5.513}, "sites": [["W", "4a", 0, 0, 0], ["Sb", "8b", 0.0586, 0.1672, 0.466], ["O", "8b", 0.1439, 0.0938, 0.0595], ["O", "8b", 0.1773, 0.2197, 0.7678], ["O", "8b", 0.2471, 0.4708, 0.2899]], "relaxed_in": "r²SCAN", "starting_structure": "a guess, made by putting other elements into another crystal's structure, and relaxing or resizing it with learned potentials"}, "ground_state": {"method": "r²SCAN", "program": "dft", "energy_above_hull_meV_per_atom": 23, "magnetic_order": "none"}, "notes_on_the_results": {"notes": ["By Löwdin's projections, Sb's p orbital along the axis of Vzz holds 0.81 electrons, and the two across it 0.50 each on average. These counts move charge from anions to cations, so they compare only between sites with like neighbours, and to about 0.03 electron. In our tests such counts followed large changes of a gradient, but not always those of about 10%.", "Where the asymmetry is near 1, Vzz's sign and axis say little.", "The remaining notes are on the crystal's structure and ground state.", "The crystal lies 23 meV per atom above another structure of this formula, in space group P-1."]}, "run_times": {"this_property": ["r²SCAN single point with electric field gradients (18 atoms, 168 k-points): 36 s on 4 vCPUs (AMD EPYC).", "r²SCAN single point (18 atoms, 168 k-points): 45 s on 4 vCPUs (AMD EPYC).", "Together these used 5.4 vCPU-minutes."]}}